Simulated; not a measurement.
{"formula": "BiThNSe2", "space_group": "P4/nmm", "property": "effective masses", "method": {"name": "r²SCAN+rVV10 without spin–orbit coupling or phonons, as the bare bands' conductivity masses, averaged over each edge's carriers at 300 K", "program": "The DFT code and BoltzTraP2 26.3.1", "known_error": "We have no test on the bands of thorium, whose masses depend strongly on the functional."}, "notes": ["A carrier's mass is the harmonic mean over directions.", "The distance to the next band is the least at one k-point, among the states within 0.1 eV of the edge.", "Spin–orbit coupling splits a degenerate valence top, and can make the holes' density-of-states mass lighter.", "Values are capped at 50 mₑ. A heavier mass is only rough, and the interpolation's noise can make it far too light.", "In reality an actinide's 5f bands are much changed by spin–orbit coupling and by correlation, which are left out, so the figures for any edge that is made of them are only a rough guide.", "Coordinates of k are in the reciprocal axes of the conventional cell.", "The remaining notes are on the crystal's structure and ground state.", "Without spin–orbit coupling, the gap in r²SCAN+rVV10 of a compound of Pb, Bi or Po can be far wider than the real one, as it is in PbTe and Bi₂Te₃.", "With spin–orbit coupling a gap in r²SCAN+rVV10 is usually too narrow, so it needn't be nearer the real one than the gap without."], "caution": "Some of these results are doubtful; see the notes after them.", "structure": {"origin_choice": 2, "cell": {"a": 4.099, "c": 14.743}, "sites": [["Bi", "2c", 0.25, 0.25, 0.367], ["Th", "2c", 0.25, 0.25, 0.9218], ["N", "2a", 0.75, 0.25, 0], ["Se", "2c", 0.25, 0.25, 0.1879], ["Se", "2c", 0.25, 0.25, 0.6012]], "relaxed_in": "r²SCAN+rVV10", "starting_structure": "a calculated one from the Alexandria database"}, "values": {"electron_mass_mₑ": 0.19, "electron_masses_by_direction_mₑ": {"in the ab plane": 0.13, "along c": 5.4}, "electron_density_of_states_mass_mₑ": 0.88, "effective_density_of_conduction_states_at_300_K_per_cm3": 2.1e+19, "conduction_bottom_at": "near k = (0.47, 0, 0)", "distance_to_the_next_conduction_band_eV": 0.0, "hole_mass_mₑ": 1.5, "hole_masses_by_direction_mₑ": {"in the ab plane": 0.98, "along c": "over 50"}, "hole_density_of_states_mass_mₑ": 2.7, "effective_density_of_valence_states_at_300_K_per_cm3": 1.1e+20, "valence_top_at": "Γ", "distance_to_the_next_valence_band_eV": 0.0}, "ground_state": {"method": "r²SCAN+rVV10", "program": "dft", "energy_above_hull_meV_per_atom": 13, "magnetic_order": "none"}, "notes_on_the_results": {"notes": ["Spin–orbit coupling, which is left out, takes much of HSE06's gap, so the real masses may be far from these, and even several times lighter.", "Holes, whose edge lies at Γ: 0.98 mₑ in the ab plane and 74 along c, with a harmonic mean of 1.46. Their density-of-states mass, with all bands and valleys, is 2.75 mₑ. Two bands meet at the edge, to within 5 meV.", "Spin–orbit coupling may invert these bands, which would make these masses false.", "The remaining notes are on the crystal's structure and ground state.", "Spin–orbit coupling takes the ground state's density of states at the Fermi level from 0.00 to 0.03 per eV per atom."]}, "run_times": {"this_property": ["r²SCAN+rVV10 single point with band energies (10 atoms, 128 k-points, bands at 30 k-points): 31 s on 4 vCPUs (Intel Xeon).", "r²SCAN+rVV10 single point with band energies, 5 runs (10 atoms, 128 k-points): from 9 s to 26 s (both of those: bands at 320 k-points) on 16 vCPUs, summing to 89 s.", "BoltzTraP2, band interpolation and Boltzmann transport (10 atoms, 6 bands, 662 irreducible k-points): 15 s on 4 vCPUs (AMD EPYC).", "Together these used 27 vCPU-minutes."]}}